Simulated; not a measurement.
{"formula": "Ni3RhIr", "space_group": "P-1", "property": "orbital make-up of the electronic states", "method": {"name": "r²SCAN, with Löwdin's projections of the states", "program": "our DFT code", "known_error": "In our tests on 61 crystals, our DFT code and VASP agreed within 0.05 eV on a centre and 1 point on a share nine times in ten, but another choice of orbitals often changes a share by 10 to 60% of itself, and typically moves a centre by 0.1 eV, or by 0.3 for an early metal's d and 0.7 for a metal's p."}, "notes": ["Our DFT code projects the states on free atoms' orbitals, made orthogonal by Löwdin's method, and our own script averages over energy, so counts and shares are approximate.", "A shell's centre is the mean energy of the middle 80% of its filled states, over all its element's atoms, and its marks are the means around their 10% and 90% points. Its count includes its share of the bonds, so a formally empty shell has one too.", "Energies are from the Fermi level, and states are counted down to −12 eV. A shell may have gaps between its marks, so its centre is a mean and needn't be a level. Weight in a distant band can pull a mark far out, and the centre too.", "Densities of states are of both spins, and are converged to about 5%, except beside narrow peaks and in dips. Those at the Fermi level are averaged over about 0.1 eV, so beside a steep edge they take in its tail.", "The rest of the states lies in shells that aren't named, such as most elements' outer s, or in no orbital, as between the atoms. Most metals' empty p shells aren't projected on, so their neighbours' counts and shares take in part of that weight.", "These states are calculated without spin–orbit coupling, which would split Ir 5d.", "The remaining notes are on the crystal's structure and ground state.", "r²SCAN can give a metal moments that are too large, or that the real one lacks, and can choose the wrong order."], "values": {"filled_shells": {"Ni 3d": {"electrons_per_atom": 8.7, "centre_eV": -2.25, "lower_mark_eV": -4.4, "upper_mark_eV": -0.7}, "Rh 4d": {"electrons_per_atom": 8.3, "centre_eV": -3.18, "lower_mark_eV": -5.7, "upper_mark_eV": -0.7}, "Ir 5d": {"electrons_per_atom": 8.0, "centre_eV": -3.57, "lower_mark_eV": -5.9, "upper_mark_eV": -0.6}}, "states_at_the_fermi_level_per_eV_per_atom": 1.0, "mean_states_per_eV_per_atom_in_ranges_from_the_fermi_level": {"−1.5 to 0 eV": 1.61, "−0.3 to 0 eV": 1.12, "0 to 0.3 eV": 1.02, "0 to 1.5 eV": 0.79}, "shares_at_the_fermi_level_percent": {"Ni 3d": 60, "Rh 4d": 17, "Ir 5d": 17, "the rest": 6}, "states_at_the_fermi_level_per_eV_per_atom_of_its_element": {"Ni 3d": 1.01, "Rh 4d": 0.85, "Ir 5d": 0.84}}, "structure": {"cell": {"a": 4.447, "b": 5.239, "c": 5.716, "alpha": 76.74, "beta": 75.43, "gamma": 72.91}, "sites": [["Ni", "2i", 0.0005, 0.2486, 0.4984], ["Ni", "2i", 0.1939, 0.0502, 0.1028], ["Ni", "2i", 0.1968, 0.5501, 0.1037], ["Rh", "2i", 0.3956, 0.3498, 0.7064], ["Ir", "2i", 0.3984, 0.8493, 0.7057]], "relaxed_in": "r²SCAN", "starting_structure": "a calculated one from the Alexandria database"}, "ground_state": {"method": "r²SCAN", "program": "our DFT code", "energy_above_hull_meV_per_atom": 32, "magnetic_order": "ferromagnetic"}, "notes_on_the_results": {"notes": ["Within 1.5 eV of the Fermi level the density of states, per eV and atom and averaged over about 0.1 eV, is highest (2.01) at the lower end of that range. Within 1.5 eV of the Fermi level it is lowest (0.32) at the upper end of that range."]}, "run_times": {"this_property": ["Our DFT code, r²SCAN single point with density of states (10 atoms, 441 k-points, 2,496-point k-mesh for the density of states, spin-polarised): 3.4 min on 16 vCPUs (AMD EPYC)."]}}